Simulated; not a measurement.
{"formula": "La2ZrS5", "space_group": "Pnma", "property": "relaxed structure and ground state", "method": {"name": "r²SCAN+D3", "program": "dft", "in_general": "The crystal is relaxed with density functional theory in a plane-wave PAW code, using r²SCAN+D3, with spin. That is r²SCAN, a meta-GGA functional, with the D3(BJ) correction for dispersion forces. DFT starts from a learned potential's guess (PET-MAD or PET-OMat) where that lies near the starting structure, and from the starting structure too where the guess goes far. A few collinear magnetic orders are tried wherever a moment survives, and the relaxation keeps the starting symmetry unless such an order lowers it. All this is at 0 K, for perfectly ordered crystals, without zero-point energy, spin–orbit coupling or a Hubbard U. D3 adds an attraction between pairs of atoms, whose strength goes by their elements and their numbers of neighbours. It is used with Becke–Johnson damping and without its three-body term. D4 has one, but its pair terms differ too, since they depend on charges and have other fitted numbers. In the binding between layers, chains or molecules, that difference outweighed the triples in about half of 38 crystals that we compared. For some elements the pairs' strength can change abruptly with the number of neighbours, which put steps of up to 75 meV per atom in the energies of their measured crystals as we scaled the cells. Such steps turned up with Cr, Mn, Fe, Co, Ni, Ge, Mo, Tc, Ru, Pd, In, Sn, W, Re, Tl and Pb, though seldom with some of them."}, "structure": {"cell": {"a": 11.487, "b": 8.213, "c": 7.391}, "sites": [["La", "8d", 0.1715, 0.0018, 0.0575], ["Zr", "4c", 0.0099, 0.25, 0.573], ["S", "4c", 0.0044, 0.25, 0.9421], ["S", "4c", 0.1919, 0.25, 0.3599], ["S", "4c", 0.292, 0.25, 0.8396], ["S", "8d", 0.0741, 0.5347, 0.6767]], "relaxed_in": "r²SCAN+D3", "starting_structure": "a measured one from the Crystallography Open Database", "before_relaxation": {"space_group": "Pnma", "cell": {"a": 11.478, "b": 8.201, "c": 7.38}, "sites": [["La", "8d", 0.1712, 0.0018, 0.0584], ["Zr", "4c", 0.01, 0.25, 0.5709], ["S", "4c", 0.0044, 0.25, 0.9423], ["S", "4c", 0.1931, 0.25, 0.3594], ["S", "4c", 0.2915, 0.25, 0.84], ["S", "8d", 0.0736, 0.5347, 0.6777]]}}, "values": {"volume_Å3_per_atom": 21.79, "density_g_per_cm3": 5.04, "formation_energy_eV_per_atom": -2.339, "band_gap_eV": 1.42, "least_direct_gap_eV": 1.42, "magnetic_order": "none"}, "measured": ["Measured at 100 K: a = 11.478 Å, b = 8.201 Å and c = 7.380 Å (Raw and Ibers, Acta Crystallographica E, 2011; COD 2232987). The relaxed volume is 0.4% larger. In the measured cell, the relaxed fractional coordinates put every atom within 0.02 Å of its measured place."], "notes_on_the_results": {"notes": ["Relaxed La₂ZrS₅: space group Pnma, 32 atoms in the primitive cell, 21.79 Å³ per atom, 5.04 g/cm³", "Neighbours: La has 9 S (8 at 2.89 to 3.06 and 1 at 3.45 Å). Zr has 7 S at 2.57 to 2.73 Å. S1 has 1 Zr at 2.73 Å and 4 La (2 at 2.89 and 2 at 2.93 Å). S2 has 1 Zr at 2.62 Å and 4 La (2 at 2.98 and 2 at 3.03 Å). S3 has 1 Zr at 2.58 Å and 4 La (2 at 2.94 and 2 at 2.97 Å). S4 has 2 Zr at 2.57 and 2.73 Å (107° apart) and 3 La (1 at 3.04, 1 at 3.06 and 1 at 3.45 Å).", "Formation energy: −2.339 eV per atom, from double hcp La (space group P6_3/mmc), ω-Zr (space group P6/mmm; r²SCAN+D3 puts this form 16 meV per atom lower than hcp Zr) and orthorhombic S₈ (space group Fddd).", "Magnetism: no moments survive from a start with parallel spins.", "Band gap (r²SCAN+D3): 1.42 eV, direct, at Γ."]}, "run_times": {"this_calculation": ["The learned potential PET-MAD, first guess at the structure, which DFT may not use (32 atoms): 15 s on 4 vCPUs (AMD EPYC).", "r²SCAN+D3 single point, 2 runs (32 atoms): 13 s (72 k-points) and 65 s (18 k-points, spin-polarised) on 16 vCPUs.", "r²SCAN+D3 relaxation (32 atoms, 18 k-points, 6 steps): 15 s on 16 vCPUs (AMD EPYC).", "r²SCAN+D3 single point with band energies (32 atoms, 18 k-points, bands at 60 k-points): 28 s on 16 vCPUs (AMD EPYC).", "r²SCAN+D3 single point with band energies (32 atoms, 18 k-points, bands at 5 k-points): 28 s on 4 vCPUs (AMD EPYC).", "s-dftd3, D3 dispersion energies at several volumes (32 atoms): 2 s on 4 vCPUs (AMD EPYC).", "Together these used 35 vCPU-minutes."]}}